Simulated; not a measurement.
{"formula": "Ni2NbBO6", "space_group": "Pnma", "property": "magnetic ground state among collinear orders", "method": {"name": "r²SCAN+U (U = 2.4 eV on Ni)", "program": "dft", "known_error": "On oxides and halides with a U in our tests, it told rightly whether a magnet has a net moment or is an antiferromagnet in 158 of 184, missed measured ordered moments by 0.3 μB on average, and gave an order to 10 of 11 that really have none. Its competing phases and elements may have used one too. Put on one zero, their energies agreed within 0.13 meV per atom in nine of ten, but about one magnetic run in fifty ended in another state."}, "notes": ["The moments are spins alone, and a site's is that within a sphere whose radius is about 0.4 of its atom's shortest bond.", "A label such as O3 counts that element's sites, in the structure's order.", "In our tests on oxides of divalent Mn or Ni, the gap in r²SCAN with a U was mostly too narrow, by up to 1.8 eV."], "caution": "Some of these results are doubtful; see the notes after them.", "values": {"magnetic_order": "antiferromagnetic", "kind_of_order_is_decided_in_this_method": true, "net_moment_μB_per_formula_unit": 0.0, "site_moments_μB": {"Ni": [1.69, -1.69], "O3": [0.05, -0.05], "O4": [0.05, -0.05]}, "list_of_orders": [{"order": "the ground state's order (spins opposed in none of the Ni–Ni pairs at 2.99 Å, all at 3.11 Å and none at 3.44 Å)", "energy_meV_per_magnetic_atom": -1.7}, {"order": "spins opposed in 1/4 of the Ni–Ni pairs at 2.99 Å, 3/4 at 3.11 Å and 1/4 at 3.44 Å", "energy_meV_per_magnetic_atom": -0.2}, {"order": "spins opposed in none of the Ni–Ni pairs at 2.99 Å, none at 3.11 Å and half at 3.44 Å", "energy_meV_per_magnetic_atom": -0.1}, {"order": "spins opposed in half of the Ni–Ni pairs at 2.99 Å, half at 3.11 Å and none at 3.44 Å", "energy_meV_per_magnetic_atom": -0.1}, {"order": "parallel spins", "energy_meV_per_magnetic_atom": 0}, {"order": "spins opposed in all of the Ni–Ni pairs at 2.99 Å, all at 3.11 Å and none at 3.44 Å", "energy_meV_per_magnetic_atom": 0.4}]}, "structure": {"cell": {"a": 10.091, "b": 8.633, "c": 4.496}, "sites": [["Ni", "8d", 0.1354, 0.0701, 0.0207], ["Nb", "4c", 0.4195, 0.25, 0.0251], ["B", "4c", 0.2261, 0.25, 0.5909], ["O", "4c", 0.0844, 0.25, 0.7168], ["O", "4c", 0.2271, 0.25, 0.2721], ["O", "8d", 0.0393, 0.5836, 0.7587], ["O", "8d", 0.2081, 0.6158, 0.2404]], "relaxed_in": "r²SCAN+U (U = 2.4 eV on Ni)", "starting_structure": "a measured one from the Crystallography Open Database"}, "ground_state": {"method": "r²SCAN+U", "program": "dft", "energy_above_hull_meV_per_atom": 0}, "notes_on_the_results": {"notes": ["By their coarse meshes of k-points, the list's energies can be several meV off.", "Spins are parallel out to 2.99 Å, and opposed in all of the Ni–Ni pairs at 3.11 Å and in none at 3.44 Å. The spins form (010) layers 1.2 to 3.1 Å apart, two up and two down.", "This is the lowest state found from 35 collinear starts. The list's distances and energies, per Ni, are from rougher runs with fewer k-points, on the structure relaxed from parallel spins. With the full k-points, and relaxed only where that promised a gain, this state lies 1.7 meV per Ni below parallel spins. Relaxing this order promised next to no gain, so its structure is the one to which the parallel start relaxed. The list leaves out further states, from +0.4 up."]}}